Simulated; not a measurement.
{"step": "Al(CH3CH(CH2)CH3)(EtCp)* → Al(EtCp)* + CH3CH(CH2)CH3*", "abbreviations": {"CH3CH(CH2)CH3": "isobutyl, C4H9", "EtCp": "ethylcyclopentadienyl, C7H9"}, "face": "CoAl(110)", "about": "Part of a network of reactions for the thermal atomic layer deposition of CoAl on itself. The slab was cut from the crystal at rev-vdW-DF2's lattice (a = 2.839 Å), and is 6.2 Å thick, with its lowest 50% of atoms held and Al and Co outermost. It's the face that NiAl and RhAl have lowest in rev-vdW-DF2, and its surface energy is 5% above that of CoAl's own lowest, (210), at the middle of the film's range of chemical potentials. In rev-vdW-DF2's tests of this slab with Cl, CO and an adatom, a finer k-mesh than the energies' moved an energy of adsorption by up to 0.02 eV (0.8%), a wider cell (where the site was the same) by 0.006 eV (0.3%), and more held layers by 0.04 eV (1.9%), where the percentages are of those energies' mean size. The clean slab has no moment in rev-vdW-DF2, but r²SCAN+rVV10 has a magnetic state that is 41 meV an atom lower, which isn't used.", "method": "Plane-wave PAW DFT in our DFT code. rev-vdW-DF2 made the structures and vibrations, from starts that learned potentials proposed, and r²SCAN+rVV10, optB88-vdW and RPBE are single points on those structures. optB88-vdW is close kin to rev-vdW-DF2, so their agreement shows little, and RPBE has no dispersion, so it binds large fragments too weakly. A star marks what is adsorbed. Each fragment is alone in its cell on a clean face, where a film that grows is crowded and rough. Energies are electronic, with no zero-point energy unless they say so. The slab is Al56Co56, with its lowest 56 atoms held, in a cell of 1.60 nm² by 25 Å, with a dipole correction. Its k-mesh is 2×2 shifted for structures and 2×2 shifted for energies, which are extrapolated from a Gaussian smearing of 0.2 eV. Each energy had a search for lower electronic states. rev-vdW-DF2's also tested for a magnet, and the other methods have spin only where it found one. Wavenumbers are with the slab held still, so by the reduced mass the stretch of a bond to one of its atoms is too low, by up to about half where that atom is much the lighter. Reactants and products are each at their lowest found, and apart, from runs that aren't among those timed here. Atoms count as bonded within 1.22 times the sum of their covalent radii plus 0.1 Å, and hollows of different stacking aren't told apart.", "search": "The learned potential PET-MAD began 18 scans and 40 guesses with the bonds half made, and refined the lowest, which it also tried at 24 other places. Another learned potential climbed from 32 copies of the lowest tops. DFT tried 4 of the lowest paths, and a lower one may exist. Moves between sites and conformers are taken to be faster than the step. One calculator jumped between all these structures, which is the likely cause of any warning on its trajectory's energy.", "known_errors": ["Against 15 barriers of small molecules on Ru, Rh, Ir and NiAl, derived from measurements (three are those of functionals that match molecular beams, one of them RPBE), the mean absolute error was 0.41 eV (46% of the mean size) in rev-vdW-DF2, 0.50 (55%) in r²SCAN+rVV10, 0.35 (39%) in optB88-vdW and 0.16 (18%) in RPBE. On average rev-vdW-DF2 put the 7 from the gas 0.56 eV (77%) too low, the 5 splittings on the surface 0.29 eV (31%) too low and the 3 recombinations 0.28 eV (22%) too high. In rev-vdW-DF2, 29 differences between them of over 0.2 eV (0.87 on average) were 58% off, and 86% had the right sign. So rev-vdW-DF2 missed our pass mark (0.2 eV and 25%, with differences under 50% off and 85% right in sign). RPBE met it. Trends between faces are barely tested. No measured case had a halogen, a precursor or a large ligand, or was on Mo or a silicide.", "In all 26 whole reactions that were checked against tabulated enthalpies (of metal halides, carbonyls and RuO₄), all four methods put the way from the gaseous precursor to the film too far uphill, by a mean 1.6 to 1.9 eV a molecule (47% to 57% of the mean size). Their spread doesn't show this error, and how it's shared among the steps is unknown.", "A random 162 steps were searched again on PET-MAD alone, about three times as hard and from another seed. In rev-vdW-DF2 its top was over 0.1 eV lower (about 14% of a typical barrier) in 24, and that much higher in 11. Only 10 of the lower ones were converged saddles that lead to the products, and those were at most 0.5 eV lower.", "As a test of the program alone, VASP made r²SCAN+rVV10 single points on the same structures for 1099 steps of smaller fragments without spin. Its barriers differed from our DFT code's by a mean 0.004 eV (0.6% of their mean size), and by at most 0.03."], "outcome": "The top is a saddle that was converged on DFT's forces, with a negative curvature along its mode. DFT relaxations from its two sides gave the structures before and after it. Those could stop at 0.05 eV/Å, so either may be a shelf and no true minimum.", "top_above_the_reactants_eV": {"rev-vdW-DF2": 0.9, "r²SCAN+rVV10": 0.89, "optB88-vdW": 1.0, "RPBE": 1.27, "range": "0.38 eV, 37% of their mean size (0.11 eV without RPBE)"}, "reaction_energy_eV": {"rev-vdW-DF2": 0.22, "r²SCAN+rVV10": 0.21, "optB88-vdW": 0.16, "RPBE": -0.21, "range": "0.43 eV, 215% of their mean size (0.06 eV without RPBE)", "signs": "differ, but only by RPBE's"}, "rates": {"about": "By transition-state theory, at kT/h over the highest in free energy of the top and the two sides, with no tunnelling, diffusion or count of equivalent paths. Where two fragments meet, a constant is per site, and is to be multiplied by both coverages. The adsorbate's atoms vibrate harmonically on a rigid slab, with imaginary modes and those under 50 cm⁻¹ raised to that, which understates the entropy of what is loosely bound.", "°C": [200, 300, 400], "forward": {"rev-vdW-DF2_zero_point_change_to_the_top_eV": -0.06, "rev-vdW-DF2_prefactor_over_the_top_at_300_°C_per_s": "8.3e+11", "log10_rate_constant_per_s": {"rev-vdW-DF2": [3.0, 4.5, 5.6], "r²SCAN+rVV10": [3.1, 4.6, 5.7], "optB88-vdW": [1.9, 3.6, 4.9], "RPBE": [-1.0, 1.3, 2.9], "range": [4.1, 3.3, 2.8], "range_without_RPBE": [1.2, 1.0, 0.8]}}, "backward": {"rev-vdW-DF2_zero_point_change_to_the_top_eV": -0.05, "rev-vdW-DF2_prefactor_over_the_top_at_300_°C_per_s": "4.5e+10", "log10_rate_constant_per_s": {"rev-vdW-DF2": [3.9, 5.1, 5.9], "r²SCAN+rVV10": [4.0, 5.1, 5.9], "optB88-vdW": [2.3, 3.7, 4.7], "RPBE": [-4.5, -1.9, -0.1], "range": [8.5, 7.0, 6.0], "range_without_RPBE": [1.7, 1.4, 1.2]}}}, "in_rev-vdW-DF2": {"apart": {"Al(CH3CH(CH2)CH3)(EtCp)*": "Al to 2 Al and 2 Co; C to 1 Co (×2); C to 1 Al and 1 Co (×2); C to 1 Al", "Al(EtCp)*": "Al to 2 Al and 2 Co", "CH3CH(CH2)CH3*": "C to 1 Al and 2 Co"}, "along_the_path": {"before": {"eV_against_the_top_on_the_structures_mesh": -0.93, "parting_Al1–C2_Å": 1.99, "bonded": "Al to 2 Al and 2 Co; C to 1 Co (×2); C to 1 Al and 1 Co (×2); C to 1 Al"}, "top": {"eV_against_the_top_on_the_structures_mesh": 0.0, "parting_Al1–C2_Å": 2.44, "bonded": "Al to 2 Al and 2 Co; C to 1 Co (×3); C to 1 Al and 1 Co (×2)"}, "after": {"eV_against_the_top_on_the_structures_mesh": -0.15, "parting_Al1–C2_Å": 2.98, "bonded": "Al to 2 Al and 2 Co; C to 2 Co; H to 1 Co; C to 1 Co (×2); C to 1 Al and 1 Co (×2)"}}, "at_the_top": {"bonds_to_the_slab_Å": {"Al1–Co(s)": [2.31, 2.35], "Al1–Al(s)": [2.51, 3.01], "C2–Co(s)": [2.13], "C22–Co(s)": [2.15], "C23–Co(s)": [2.08], "C23–Al(s)": [2.52], "C25–Co(s)": [2.07], "C25–Al(s)": [2.51], "C27–Co(s)": [2.1]}, "own_bonds_Å": {"Al1–C2": 2.44, "C2–C5": 1.55, "C5–C7": 1.53, "C5–C11": 1.53, "C15–C19": 1.54, "C19–C22": 1.52, "C22–C23": 1.45, "C23–C25": 1.5, "C25–C27": 1.45, "Al1–C29": 2.08, "C22–C29": 1.54, "C27–C29": 1.53}, "bader_charge_e": -0.21, "bader_charges_e": {"Al1": 1.64, "C2": -0.42, "C5": 0.07, "C7": -0.03, "C11": 0.02, "C15": 0.03, "C19": 0.04, "C22": -0.14, "C23": -0.24, "C25": -0.24, "C27": -0.19, "C29": -0.63}, "work_function_eV": {"clean": 5.01, "with_it": 3.91}, "d_band_centre_of_the_bonded_atoms_when_clean_eV": -0.72, "largest_move_of_a_slab_atom_Å": 0.26, "wavenumbers_cm-1": "91i 55 64 65 83 94 133 154 165 173 187 204 226 242 260 291 300 329 334 372 383 398 406 451 508 551 564 579 618 714 770 793 806 830 860 875 899 900 924 932 938 948 976 999 1011 1026 1039 1050 1100 1122 1154 1161 1165 1175 1245 1263 1282 1290 1300 1306 1333 1335 1339 1352 1363 1405 1415 1437 1440 1442 1448 1458 2473 2733 2837 2848 2862 2881 2923 2927 2935 2944 2989 2995 2999 3003 3008 3011 3022 3034", "structure_Å": "Al1 0.00 0.00 1.67; C2 -2.21 -1.00 1.97; H3 -3.08 -1.68 1.73; H4 -1.58 -1.70 2.56; C5 -2.78 0.04 2.97; H6 -3.29 0.85 2.42; C7 -1.66 0.69 3.79; H8 -0.95 1.28 3.15; H9 -1.09 -0.05 4.37; H10 -2.05 1.45 4.49; C11 -3.80 -0.62 3.91; H12 -4.63 -1.04 3.33; H13 -3.33 -1.44 4.48; H14 -4.21 0.11 4.63; C15 3.45 -0.99 4.34; H16 2.46 -0.74 4.77; H17 4.19 -0.36 4.85; H18 3.66 -2.04 4.58; C19 3.50 -0.74 2.83; H20 3.23 0.32 2.63; H21 4.53 -0.86 2.47; C22 2.59 -1.67 2.03; C23 2.99 -3.05 1.86; H24 3.90 -3.44 2.33; C25 1.76 -3.91 1.83; H26 1.78 -4.90 2.31; C27 0.61 -3.04 1.92; H28 -0.29 -3.43 2.40; C29 1.09 -1.64 2.35; H30 0.98 -1.60 3.45; Al(s) 0.87 -1.35 -0.26; Al(s) -1.48 1.99 -0.04; Co(s) -1.55 -0.53 -0.01; Co(s) 0.83 1.14 -0.16; Co(s) 3.14 -2.14 0.00; Al(s) 3.21 -4.65 -0.08; Co(s) 0.88 -3.75 -0.03"}}, "notes": ["Whatever has over nine atoms other than H is in a wider cell than the rest. Each energy is taken against its own cell's clean slab."], "doubts": ["Some of these results are doubtful; see the notes after them."], "notes_on_the_results": {"doubts": ["Al(CH3CH(CH2)CH3)(EtCp)* had the program's warning on its electronic state: unconfirmed nonmagnetic state.", "Al(CH3CH(CH2)CH3)(EtCp)* has a ring that lies on the slab, and holds its Al by only one carbon, so it's well on the way to splitting."]}, "run_times": ["a search for a fragment's poses with the learned potential PET-MAD (142 atoms): 1,389 s on 16 vCPUs (AMD EPYC).", "a search for a step's saddles with the learned potential PET-MAD (142 atoms): 1,689 s on 16 vCPUs (AMD EPYC).", "rev-vdW-DF2 search for a saddle and its ends in our DFT code, with the learned potential PET-MAD choosing the steps, 2 runs (142 atoms): 4,166 to 5,257 s each on 16 vCPUs (Intel Xeon).", "rev-vdW-DF2 relaxation of a slab in our DFT code (112 atoms): 90 s on 16 vCPUs (AMD EPYC).", "rev-vdW-DF2 single point on a slab in our DFT code, with a search for lower electronic states, 3 runs (112 to 142 atoms): 39 to 1,144 s each on 16 vCPUs (AMD EPYC).", "r²SCAN+rVV10 single point on a slab in our DFT code, with a search for lower electronic states, 2 runs (112 to 142 atoms): 153 to 229 s each on 16 vCPUs (AMD EPYC).", "optB88-vdW single point on a slab in our DFT code, with a search for lower electronic states, 2 runs (112 to 142 atoms): 44 to 59 s each on 16 vCPUs (AMD EPYC).", "RPBE single point on a slab in our DFT code, with a search for lower electronic states, 2 runs (112 to 142 atoms): 37 to 74 s each on 16 vCPUs (AMD EPYC, Intel Xeon).", "searches for saddles and their ends with a learned potential, and not DFT (142 atoms): 32 s on one shared H100.", "rev-vdW-DF2 force constants of an adsorbate by finite differences in our DFT code, 5 runs (142 atoms): 706 to 2,112 s each on 16 vCPUs (AMD EPYC, Intel Xeon)."]}